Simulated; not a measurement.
{"formula": "Ag2O", "space_group": "Pn-3m", "property": "point defect", "of": {"defect": "Cd on Ag's site"}, "method": {"name": "DD-RSH-CAM supercell at one k-point, with the atoms held where r²SCAN left them after a search in PBEsol, and corrected for its size", "program": "VASP 6.6.1, with our DFT code for the band gap and the permittivities, and pydefect 0.10.1 for the correction", "known_error": "Seventeen donors' levels were 0.19 eV from measured ones on average, but the six deeper than 0.1 eV were 0.4 off and the worst 1.7."}, "notes": ["Those differ slightly, which adds to the error of any difference between the runs, and can by itself fail a check.", "Charges from +1 to −1 were calculated, in a supercell of 48 atoms whose images lie 9.5 Å apart. There, at one mean-value k-point, away from Γ, VASP relaxed twelve defect structures with PBEsol, and then, with r²SCAN, the best at each charge that the defect held. A relaxation stops, often at its first step in the second functional, once it is predicted to gain under 4 meV more in the first or 8 meV in the second, and that gain is counted. One that runs out of steps may have up to 50 meV left. The size correction (after Kumagai and Oba) uses a static permittivity of 6.9, from our DFT code's perturbation theory with r²SCAN. That functional gives this crystal a direct gap of only 0.24 eV, so the permittivity is a rough one, from a coarse k-mesh that avoids the points of high symmetry.", "The remaining notes are on the crystal's structure and ground state.", "r²SCAN puts Cu's and Ag's filled d levels too high, so such a compound's gap is typically 0.8 to 1.5 eV too narrow, and can close."], "caution": "Some of these results are doubtful; see the notes after them.", "values": {"stable_charges": null, "transition_levels": null}, "structure": {"origin_choice": 2, "cell": {"a": 4.757}, "sites": [["Ag", "4b", 0, 0, 0], ["O", "2a", 0.25, 0.25, 0.25]], "relaxed_in": "r²SCAN", "starting_structure": "a measured one from the Crystallography Open Database"}, "ground_state": {"method": "r²SCAN", "program": "our DFT code", "energy_above_hull_meV_per_atom": 0, "magnetic_order": "none"}, "notes_on_the_results": {"notes": ["VASP then ran DD-RSH-CAM on three of the defect's structures and on the perfect cell, with the atoms held. Those are the states that were stable in r²SCAN or might become so, and the hybrid hasn't tested any other charge. The valence-band top is the perfect cell's highest level, moved by r²SCAN's step from its k-point to the true top, and the gap of 1.5 eV is DD-RSH-CAM's by our DFT code. DD-RSH-CAM's share of exact exchange falls from 100% at short range to 16% at long range, which is the inverse of the crystal's electronic permittivity, and is half way between at 0.4 Å.", "Its levels in DD-RSH-CAM aren't settled, since at a charge of 0 a carrier has a wide orbital, which in so small a cell gains up to 0.3 eV too much by exchange with itself.", "Counting from the valence-band top, the study from r²SCAN's energies, in HSE06's gap of 1.1 eV, has (+1/0) shallow, about 0.15 eV from the conduction-band bottom by a hydrogen-like model.", "These further numbers aren't settled. By DD-RSH-CAM's own states, at +1, 0 and −1, (+1/0) lies 0.22 eV below the conduction-band bottom. The energy of so spread an electron depends on the cell. At its one k-point, the perfect crystal's lowest empty level lies 0.62 eV above the conduction-band bottom, and the electron gains up to 0.30 eV by exchange with itself."]}, "run_times": {"this_property": ["Our DFT code, r²SCAN DFPT permittivity and Born charges with their ground state (6 atoms, 500 k-points, further k-points of its own for the field's response): 36 s on 16 vCPUs (AMD EPYC).", "Our DFT code, RPA@r²SCAN dielectric matrix at one q-point with its ground state (6 atoms, 4 k-points, 966 empty bands, 150 eV screening cutoff): 7 s on 16 vCPUs (AMD EPYC).", "Our DFT code, DD-RSH-CAM single point (6 atoms, 128 k-points): 19 s on 16 vCPUs (AMD EPYC).", "Our DFT code, r²SCAN single point (6 atoms, 5×5×5 k-mesh): 7 s on 4 vCPUs (Intel Xeon).", "Our DFT code, HSE06 single point (6 atoms, 128 k-points): 10 s on 16 vCPUs (AMD EPYC).", "Our DFT code, r²SCAN single point with band energies (6 atoms, 256 k-points, bands at 4 k-points): 9 s on 4 vCPUs (Intel Xeon).", "Our DFT code, r²SCAN DFPT permittivity and Born charges with their ground state (6 atoms, 5×5×5 k-mesh): 2.3 min on 4 vCPUs (Intel Xeon).", "Our DFT code, r²SCAN DFPT Γ-point phonons with their ground state (6 atoms, 5×5×5 k-mesh): 10 min on 4 vCPUs (Intel Xeon).", "pydefect, finite-size charge corrections, 12 runs: 2 to 3 s each on 4 vCPUs (Intel Xeon), summing to 25 s.", "Its runs, timed or not, include those on the perfect crystal, and the semilocal search for the defect's structures."]}}